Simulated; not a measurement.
{"formula": "La3Ga5SnO14", "space_group": "P321", "property": "orbital make-up of the electronic states", "method": {"name": "r²SCAN, with Löwdin's projections of the states", "program": "our DFT code", "known_error": "In our tests on 61 crystals, our DFT code and VASP agreed within 0.05 eV on a centre and 1 point on a share nine times in ten, but another choice of orbitals often changes a share by 10 to 60% of itself, and typically moves a centre by 0.1 eV, or by 0.3 for an early metal's d and 0.7 for a metal's p."}, "notes": ["Our DFT code projects the states on free atoms' orbitals, made orthogonal by Löwdin's method, and our own script averages over energy, so counts and shares are approximate.", "A shell's centre is the mean energy of the middle 80% of its filled states, over all its element's atoms, and its marks are the means around their 10% and 90% points. Its count includes its share of the bonds, so a formally empty shell has one too.", "What a shell has below the lowest energy that is counted, as in the 2s bands of N, O and F, is left out, so its count can be short.", "Energies are from the valence-band top, and states are counted down to −12 eV, or −17 for Ga 4s and Sn 5s. A shell may have gaps between its marks, so its centre is a mean and needn't be a level. Weight in a distant band can pull a mark far out, and the centre too.", "The shares of the highest filled and the lowest empty state are means over any states that are degenerate with them. Those within 0.3 eV can differ, since a flatter band nearby can outweigh that state.", "The d shell of La is wide enough to take in part of the neighbours' states, so its weight in the filled states can be too high.", "The f shell of La is empty in the free atom, so its count is mixed in from other states, and its weight in the filled states depends much on the projection.", "These states are calculated without spin–orbit coupling, which would split Sn 5p.", "The remaining notes are on the crystal's structure and ground state.", "The gap in r²SCAN is typically 20 to 30% too narrow, by our tests."], "caution": "Some of these results are doubtful; see the notes after them.", "values": {"filled_shells": {"La 5d": {"electrons_per_atom": 1.1, "centre_eV": -2.1, "lower_mark_eV": -4.3, "upper_mark_eV": -0.7}, "La 4f": {"electrons_per_atom": 0.2, "centre_eV": -1.33, "lower_mark_eV": -3.7, "upper_mark_eV": -0.3}, "Ga 4s": {"electrons_per_atom": 0.5, "centre_eV": -4.98, "lower_mark_eV": -8.2, "upper_mark_eV": -3.4}, "Ga 4p": {"electrons_per_atom": 0.8, "centre_eV": -2.84, "lower_mark_eV": -4.8, "upper_mark_eV": -1.4}, "Sn 5s": {"electrons_per_atom": 0.6, "centre_eV": -5.81, "lower_mark_eV": -6.8, "upper_mark_eV": -3.8}, "Sn 5p": {"electrons_per_atom": 0.9, "centre_eV": -3.21, "lower_mark_eV": -4.5, "upper_mark_eV": -1.6}, "O 2p": {"electrons_per_atom": 4.9, "centre_eV": -1.68, "lower_mark_eV": -4.3, "upper_mark_eV": -0.3}}, "shares_within_0.3_eV_of_the_valence_band_top_percent": {"O 2p": 95, "La 5d": 1, "La 4f": 1, "the rest": 3}, "shares_within_0.3_eV_of_the_conduction_band_bottom_percent": {"O 2p": 14, "Ga 4s": 13, "Sn 5s": 10, "La 5d": 5, "La 4f": 2, "Ga 4p": 1, "the rest": 55}, "shares_of_the_highest_filled_state_percent": {"O 2p": 96, "La 4f": 1, "La 5d": 1, "the rest": 3}, "shares_of_the_lowest_empty_state_percent": {"Ga 4s": 13, "O 2p": 12, "Sn 5s": 9, "La 5d": 4, "La 4f": 1, "the rest": 61}}, "structure": {"cell": {"a": 8.281, "c": 5.167}, "sites": [["La", "3e", 0.4279, 0, 0], ["Ga", "2d", "1/3", "2/3", 0.4697], ["Ga", "3f", 0.7558, 0, 0.5], ["Sn", "1a", 0, 0, 0], ["O", "2d", "1/3", "2/3", 0.8191], ["O", "6g", 0.0828, 0.2266, 0.7585], ["O", "6g", 0.147, 0.6886, 0.3049]], "relaxed_in": "r²SCAN", "starting_structure": "a measured one from the Crystallography Open Database"}, "ground_state": {"method": "r²SCAN", "program": "our DFT code", "energy_above_hull_meV_per_atom": 0, "magnetic_order": "none"}, "notes_on_the_results": {"notes": ["The rest of the states lies in shells that aren't named, such as most elements' outer s, or in no orbital, as between the atoms. At the conduction-band bottom it is so large that the named shells are a poor description. Most metals' empty p shells aren't projected on, so their neighbours' counts and shares take in part of that weight."]}, "run_times": {"this_property": ["Our DFT code, r²SCAN single point with density of states (23 atoms, 80 k-points, 704-point k-mesh for the density of states): 46 s on 16 vCPUs (AMD EPYC)."]}}